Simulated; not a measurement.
{"formula": "C7H10S2", "space_group": "Fdd2", "property": "refractive index and optical absorption", "method": {"name": "r²SCAN+rVV10 by independent particles, moved to HSE06's gap, without excitons, local fields, phonons or spin–orbit coupling", "program": "dft", "known_error": "In our tests on three crystals of molecules or rare-gas atoms the refractive index was 6 to 9% too high, partly because their relaxed cells are denser than the measured ones."}, "notes": ["The onsets rest on HSE06's gap, which is too narrow in such crystals, and leave out excitons, which lower a real edge and so take back much of that error, or reverse it. In our two tests, that gap lay 0.3 and 0.4 eV above the measured edge of absorption.", "Coordinates of k are in the reciprocal axes of the conventional cell.", "The remaining notes are on the crystal's structure and ground state.", "In a crystal of molecules, the gap in r²SCAN+rVV10 was typically 35 to 45% narrower than by G₀W₀ in our tests."], "structure": {"cell": {"a": 11.059, "b": 40.119, "c": 6.458}, "sites": [["C", "16b", 0.0436, 0.185, 0], ["C", "16b", 0.0609, 0.2144, 0.1416], ["C", "16b", 0.0516, 0.3404, 0.5526], ["C", "16b", 0.0659, 0.3245, 0.1636], ["C", "16b", 0.0764, 0.3147, 0.3883], ["C", "16b", 0.0956, 0.0353, 0.1941], ["C", "16b", 0.1024, 0.4247, 0.1132], ["H", "16b", 0.0032, 0.0422, 0.2349], ["H", "16b", 0.0368, 0.3659, 0.5036], ["H", "16b", 0.0441, 0.4057, 0.1823], ["H", "16b", 0.0734, 0.3025, 0.0644], ["H", "16b", 0.0474, 0.4464, 0.0732], ["H", "16b", 0.092, 0.2075, 0.2962], ["H", "16b", 0.0928, 0.0176, 0.0654], ["H", "16b", 0.0982, 0.3376, 0.6991], ["H", "16b", 0.125, 0.2319, 0.0715], ["H", "16b", 0.117, 0.0929, 0.8645], ["S", "16b", 0.0822, 0.1559, 0.6307], ["S", "16b", 0.087, 0.2657, 0.673]], "relaxed_in": "r²SCAN+rVV10", "starting_structure": "a measured one from the Crystallography Open Database"}, "values": {"refractive_index_at_long_wavelengths": 1.75, "electronic_permittivity": 3.05, "refractive_index_at_589_nm": 1.77, "refractive_index_at_589_nm_by_polarisation": {"along a": 1.8, "along b": 1.74, "along c": 1.77}, "birefringence_at_long_wavelengths": 0.058, "birefringence_at_589_nm": 0.061, "abbe_number": 48, "onset_of_direct_absorption_at_1_per_μm_eV": 5.46, "onset_above_band_gap_eV": 0.71, "onset_of_direct_absorption_at_10_per_μm_eV": 6.89, "direct_absorption_at_589_nm_per_μm": 0, "efficiency_of_an_ideal_solar_cell_0.5_μm_thick_by_direct_absorption_percent": 0.0}, "ground_state": {"method": "r²SCAN+rVV10", "program": "dft", "energy_above_hull_meV_per_atom": 137, "magnetic_order": "none"}, "notes_on_the_results": {"notes": ["Every transition is moved up by 1.06 eV, which makes the least direct gap 4.85 eV, as in HSE06. The band gap in HSE06 is 4.75 eV, and without phonons nothing is absorbed between the two.", "The transition across r²SCAN+rVV10's least direct gap, at a point near k = (0, 0, 0.18), is forbidden or nearly so: its Kane energy 2|p|²/m is under 0.01 eV. The first transition at that point whose mean Kane energy is 1 eV or more lies 2.68 eV higher.", "Direct absorption that is under 1 per μm, but can still matter in a thick piece, begins at the least direct gap of 4.85 eV.", "Some polarisation reaches 1 per μm at 5.08 eV, and at 5.74 eV all of them do, a spread of 0.65 eV. By axis, it is first reached at 5.14 eV along a, 5.74 eV along b and 5.08 eV along c. In between, the strongest absorption falls back to 0.68 per μm, at 5.27 eV.", "Up to 12 eV, the mean ε₂, smoothed by 0.1 eV, has peaks of 5.5 at 9.2 eV and 4.3 at 11.4 eV.", "The remaining notes are on the crystal's structure and ground state.", "Its volume ends 8% smaller than in the measured structure from which it began. The calculation leaves out thermal and zero-point expansion."]}, "run_times": {"this_property": ["HSE06 single point with band energies (76 atoms, 9 k-points, bands at 6 k-points): 65 s on 16 vCPUs (AMD EPYC).", "r²SCAN+rVV10 single point with independent-particle optics (76 atoms, 35 k-points, 278 bands, k·p interpolation between the k-points): 83 s on 16 vCPUs (AMD EPYC).", "r²SCAN+rVV10 single point with independent-particle optics (76 atoms, 35 k-points, 1 k-point for the optics, 113 empty bands): 66 s on 16 vCPUs (AMD EPYC).", "Together these used 57 vCPU-minutes."]}}